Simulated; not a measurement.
{"formula": "Mg5PdAu2Sn2", "space_group": "P4/mbm", "property": "optical response and colour of a metal", "method": {"name": "r²SCAN", "program": "dft", "known_error": "In our tests on 21 metals, its reflectance near 633 nm missed the measured one by 4 percentage points in the median, but by 19 to 28 in copper, TiN and AuAl₂, and in an earlier test by 38 in VN."}, "notes": ["The spectrum is that of independent particles, without local fields or spin–orbit coupling. The free electrons' damping isn't calculated, but taken as 0.1 eV. The transitions between bands are smeared by 0.1 eV, and their lifetimes, which would smooth peaks and dips, are left out.", "A reflectance is a flat surface's at normal incidence, and the colour is that of its mirror reflection in daylight. They and ε are means over polarisations. The film is free-standing and has that mean ε, and the sunlight is AM1.5G. The sphere is far smaller than the wavelength, and a value for a range is a mean over photon energy.", "r²SCAN puts the filled d bands of Au too high, so any transitions from them begin too low, in a true metal by some tenths of an eV.", "The lowest plasmon is taken as the first energy at which ε₁ rises through zero with an ε₂ under 2, or under 5 if that zero is sharp. The strongest peak of energy loss can lie far higher. Over 8 eV ε₁ often grazes zero, so the plasmon can be many eV wide, and another zero could have counted. Its energy hasn't been tested against measurement."], "structure": {"cell": {"a": 11.402, "c": 3.122}, "sites": [["Mg", "2c", 0, 0.5, 0.5], ["Mg", "8j", 0.0327, 0.1942, 0.5], ["Pd", "2a", 0, 0, 0], ["Au", "4g", 0.3627, 0.8627, 0], ["Sn", "4g", 0.1857, 0.6857, 0]], "relaxed_in": "r²SCAN", "starting_structure": "a calculated one from the Alexandria database"}, "values": {"unscreened_plasma_energy_of_free_electrons_eV": 5.53, "least_unscreened_plasma_energy_over_polarisations_eV": 4.99, "polarisation_of_plasmon_and_onset": "along c", "lowest_plasmon_eV": 10.42, "interband_onset_eV": null, "reflectance_percent": {"450 nm": 76, "550 nm": 78, "633 nm": 81, "650 nm": 82}, "permittivity_at_633_nm": {"ε1": -23, "ε2": 15}, "interband_ε2": {"0.5 eV": 157, "0.75 eV": 83, "1 eV": 83, "1.25 eV": 46, "1.5 eV": 28, "2 eV": 14, "3 eV": 7.0, "5 eV": 3.1}, "plasmonic_quality_−ε1/ε2_at_633_nm": 1.5, "colour_CIELAB": {"L*": 91, "a*": 1, "b*": 2, "C*": 2}, "sunlight_absorbed_by_an_opaque_piece_percent": 19, "daylight_through_a_10_nm_film_percent": 24, "width_of_hyperbolic_range_eV": 0.0, "absorption_of_a_small_sphere_in_water_um2_per_um3": {"400 to 700 nm": 12, "700 to 1350 nm": 1.7}, "mean_interband_ε2_from_800_to_2500_nm": 74}, "ground_state": {"method": "r²SCAN", "program": "dft", "energy_above_hull_meV_per_atom": 110, "magnetic_order": "none"}, "notes_on_the_results": {"notes": ["The free electrons' plasma energy is 5.53 eV (5.0 across c and 6.5 along c). The plasmon is given for light polarised along c, where the crystal conducts best. With the transitions between bands, the lowest plasmon lies at 10.42 eV, where that polarisation's ε₁ rises through zero and ε₂, with the free electrons' part, is 0.96.", "For light polarised along c, the ε₂ of the transitions between bands is already over 1 at 0.3 eV, the lowest energy that is looked at, so no onset is given. A clear window, in which it stays under 1 just above the plasmon, is looked for only where the plasmon lies under 5 eV.", "The absorption of a small sphere of it in water has no strong, clear peak between 0.5 and 5 eV, but rises to 175 μm² per μm³ by 5 eV. The sphere's plasmon needs ε₁ near −3.5 and a small ε₂."]}, "run_times": {"this_property": ["r²SCAN single point with independent-particle optics (20 atoms, 144 k-points, 72-point k-mesh for the optics, 262 bands, k·p interpolation between the k-points): 4.8 min on 4 vCPUs (Intel Xeon)."]}}